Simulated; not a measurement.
{"formula": "PdBr3F", "space_group": "C2/m", "property": "orbital make-up of the electronic states", "method": {"name": "r²SCAN, with Löwdin's projections of the states", "program": "our DFT code", "known_error": "In our tests on 61 crystals, our DFT code and VASP agreed within 0.05 eV on a centre and 1 point on a share nine times in ten, but another choice of orbitals often changes a share by 10 to 60% of itself, and typically moves a centre by 0.1 eV, or by 0.3 for an early metal's d and 0.7 for a metal's p."}, "notes": ["Our DFT code projects the states on free atoms' orbitals, made orthogonal by Löwdin's method, and our own script averages over energy, so counts and shares are approximate.", "A shell's centre is the mean energy of the middle 80% of its filled states, over all its element's atoms, and its marks are the means around their 10% and 90% points. Its count includes its share of the bonds, so a formally empty shell has one too.", "What a shell has below the lowest energy that is counted, as in the 2s bands of N, O and F, is left out, so its count can be short.", "Energies are from the Fermi level, and states are counted down to −12 eV. A shell may have gaps between its marks, so its centre is a mean and needn't be a level. Weight in a distant band can pull a mark far out, and the centre too.", "Densities of states are of both spins, and are converged to about 5%, except beside narrow peaks and in dips. Those at the Fermi level are averaged over about 0.1 eV, so beside a steep edge they take in its tail.", "The rest of the states lies in shells that aren't named, such as most elements' outer s, or in no orbital, as between the atoms. Most metals' empty p shells aren't projected on, so their neighbours' counts and shares take in part of that weight.", "These states are calculated without spin–orbit coupling, which would split Br 4p."], "caution": "The crystal's structure or ground state is in some doubt; see the notes after the results.", "structure": {"cell": {"a": 9.218, "b": 10.62, "c": 5.675, "beta": 122.25}, "sites": [["Pd", "2a", 0, 0, 0], ["Pd", "2d", 0, 0.5, 0.5], ["Br", "4g", 0, 0.2316, 0], ["Br", "4h", 0, 0.2643, 0.5], ["Br", "4i", 0.2251, 0, 0.495], ["F", "4i", 0.3653, 0, 0.0983]], "relaxed_in": "r²SCAN", "starting_structure": "a calculated one from the Alexandria database"}, "values": {"filled_shells": {"Pd 4d": {"electrons_per_atom": 8.5, "centre_eV": -3.15, "lower_mark_eV": -5.5, "upper_mark_eV": -1.0}, "Br 4p": {"electrons_per_atom": 5.0, "centre_eV": -2.9, "lower_mark_eV": -5.2, "upper_mark_eV": -0.9}, "F 2p": {"electrons_per_atom": 5.6, "centre_eV": -3.32, "lower_mark_eV": -5.7, "upper_mark_eV": -1.5}}, "states_at_the_fermi_level_per_eV_per_atom": 0.21, "mean_states_per_eV_per_atom_in_ranges_from_the_fermi_level": {"−1.5 to 0 eV": 0.85, "−0.3 to 0 eV": 0.17, "0 to 0.3 eV": 0.26, "0 to 1.5 eV": 0.51}, "shares_at_the_fermi_level_percent": {"Br 4p": 72, "Pd 4d": 24, "F 2p": 1, "the rest": 3}, "states_at_the_fermi_level_per_eV_per_atom_of_its_element": {"Pd 4d": 0.26, "Br 4p": 0.26, "F 2p": 0.005}}, "ground_state": {"method": "r²SCAN", "program": "our DFT code", "energy_above_hull_meV_per_atom": 76, "magnetic_order": "none"}, "notes_on_the_results": {"notes": ["Within 1.5 eV of the Fermi level the density of states, per eV and atom and averaged over about 0.1 eV, is highest (1.69) at the lower end of that range. Within 1.5 eV of the Fermi level it is lowest (0.16) at −0.20 eV.", "The remaining notes are on the crystal's structure and ground state.", "In our runs, under 1% of the halogen-rich crystals that began from a measured structure were metals without moments. So the real crystal may distort, split its valences or take moments, and have a gap, though HSE06 seldom opened one in such a metal's own structure."]}, "run_times": {"this_property": ["Our DFT code, r²SCAN single point with density of states (10 atoms, 288 k-points, 1,694-point k-mesh for the density of states): 82 s on 16 vCPUs (Intel Xeon)."]}}